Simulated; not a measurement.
{"formula": "BaCaFe4O8", "space_group": "P-31m", "property": "Bader charges", "method": {"name": "r²SCAN+U (U = 2.5 eV on Fe), with Bader's analysis of the density", "program": "our DFT code", "known_error": "In our tests on over 100 crystals, our DFT code's and VASP's mean charges of an element differed by 0.01 e in the median, and by about 0.3 e at most, in perchlorates, where our DFT code's match a calculation with all the electrons."}, "notes": ["A Bader charge is not an oxidation state: in a salt it's usually smaller, and in an alloy it also counts how the atoms share the space.", "Our own script averages the atoms' charges, and gives any maximum of the density on a bond between two like atoms of a non-metal or metalloid to those atoms.", "The remaining notes are on the crystal's structure and ground state.", "In our tests on oxides, the gap in r²SCAN with a U missed measured ones by 0.5 eV on average, and was about as often too wide as too narrow.", "r²SCAN+U can choose the wrong magnetic order, or give one to a crystal that really has none."], "structure": {"cell": {"a": 5.421, "c": 7.695}, "sites": [["Ba", "1a", 0, 0, 0], ["Ca", "1b", 0, 0, 0.5], ["Fe", "4h", "1/3", "2/3", 0.2403], ["O", "2c", "1/3", "2/3", 0], ["O", "6k", 0.3319, 0, 0.3031]], "relaxed_in": "r²SCAN+U (U = 2.5 eV on Fe)", "starting_structure": "a measured one from the Crystallography Open Database"}, "values": {"mean_charges_e": {"Ba": 1.62, "Ca": 1.63, "Fe": 1.77, "O": -1.29}, "mean_basin_volumes_Å3": {"Ba": 23.6, "Ca": 11.9, "Fe": 9.6, "O": 15.2}}, "ground_state": {"method": "r²SCAN+U", "program": "our DFT code", "energy_above_hull_meV_per_atom": 0, "magnetic_order": "antiferromagnetic"}, "run_times": {"this_property": ["Our DFT code, r²SCAN+U single point with Bader charges (14 atoms, 245 k-points, spin-polarised): 28 s on 16 vCPUs (AMD EPYC)."]}}